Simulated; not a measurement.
{"formula": "Y3Se4", "space_group": "C2/m", "property": "optical response and colour of a metal", "method": {"name": "r²SCAN+rVV10", "program": "dft", "known_error": "In our tests on 21 metals, its reflectance near 633 nm missed the measured one by 4 percentage points in the median, but by 19 to 28 in copper, TiN and AuAl₂, and in an earlier test by 38 in VN."}, "notes": ["The spectrum is that of independent particles, without local fields or spin–orbit coupling. The free electrons' damping isn't calculated, but taken as 0.1 eV. The transitions between bands are smeared by 0.1 eV, and their lifetimes, which would smooth peaks and dips, are left out.", "A reflectance is a flat surface's at normal incidence, and the colour is that of its mirror reflection in daylight. They and ε are means over polarisations. The film is free-standing and has that mean ε, and the sunlight is AM1.5G. The sphere is far smaller than the wavelength, and a value for a range is a mean over photon energy. The dip is the lowest clear local minimum from 390 to 750 nm, and its place is only rough.", "The lowest plasmon is taken as the first energy at which ε₁ rises through zero with an ε₂ under 2, or under 5 if that zero is sharp. The strongest peak of energy loss can lie far higher."], "caution": "The crystal's structure or ground state is in some doubt; see the notes after the results.", "values": {"unscreened_plasma_energy_of_free_electrons_eV": 3.25, "least_unscreened_plasma_energy_over_polarisations_eV": 2.8, "polarisation_of_plasmon_and_onset": "in the direction in which the crystal conducts best", "lowest_plasmon_eV": 1.49, "interband_onset_eV": null, "width_of_clear_window_above_plasmon_eV": 1.46, "reflectance_percent": {"450 nm": 21, "550 nm": 15, "633 nm": 11, "650 nm": 10}, "permittivity_at_633_nm": {"ε1": 3.6, "ε2": 0.75}, "dip_in_reflectance": {"wavelength_nm": 740, "reflectance_percent": 7}, "interband_ε2": {"0.5 eV": 2.4, "0.75 eV": 2.9, "1 eV": 2.7, "1.25 eV": 2.6, "1.5 eV": 0.99, "2 eV": 0.58, "3 eV": 1.8, "5 eV": 6.7}, "colour_CIELAB": {"L*": 45, "a*": -2, "b*": -14, "C*": 14}, "sunlight_absorbed_by_an_opaque_piece_percent": 69, "daylight_through_a_10_nm_film_percent": 89, "width_of_hyperbolic_range_eV": 0.08, "absorption_of_a_small_sphere_in_water_um2_per_um3": {"400 to 700 nm": 2.6, "700 to 1350 nm": 20}, "mean_interband_ε2_from_800_to_2500_nm": 2.5}, "structure": {"cell": {"a": 13.394, "b": 4.062, "c": 7.047, "beta": 101.04}, "sites": [["Y", "2a", 0, 0, 0], ["Y", "4i", 0.2457, 0, 0.7428], ["Se", "4i", 0.127, 0, 0.3686], ["Se", "4i", 0.3758, 0, 0.1244]], "relaxed_in": "r²SCAN+rVV10", "starting_structure": "a guess, made by putting other elements into another crystal's structure, and relaxing or resizing it with learned potentials"}, "ground_state": {"method": "r²SCAN+rVV10", "program": "dft", "energy_above_hull_meV_per_atom": 0, "magnetic_order": "none"}, "notes_on_the_results": {"notes": ["The free electrons' plasma energy is 3.25 eV (3.8 along b, 3.1 at 50° from c and 2.8 at 38° from a). The plasmon is given for light polarised in the direction in which the crystal conducts best. With the transitions between bands, the lowest plasmon lies at 1.49 eV, where that polarisation's ε₁ rises through zero and ε₂, with the free electrons' part, is 0.66.", "Up to 8 eV, the mean ε₂ of the transitions between bands has a local peak of 8.4 at 6.1 eV. For light polarised in the direction in which the crystal conducts best, the ε₂ of the transitions between bands is already over 1 at 0.3 eV, the lowest energy that is looked at, so no onset is given. But it falls under 1 higher up. Counting only energies below 5 eV, it stays there longest from 0.49 eV, and that stretch ends at 2.95 eV. It stays under 1 from the plasmon up to 2.95 eV, which is a clear window of 1.46 eV.", "At 633 nm, depending on the polarisation, the reflectance runs from 8 to 13%, a contrast of 5 points.", "Between 0.5 and 5 eV, a small sphere of it in water absorbs with its most prominent peak at 1.22 eV, where its cross-section for each volume is 50 μm² per μm³ and ε is −3.4 + 1.0i for the polarisation that absorbs most. The sphere's plasmon needs ε₁ near −3.5 and a small ε₂.", "From 1.33 eV to 1.41 eV the crystal is hyperbolic: ε₁ is negative for one polarisation and positive for another, and in both larger in size than ε₂. The loss matters least at 1.36 eV, where ε is −1.4 + 0.80i along b and 0.97 + 0.59i at 48° from c. Its lower end is set by the positive ε₁, and just beyond it ε is 0.56 + 0.66i at 48° from c. Its upper end is set by the negative ε₁, and just beyond it ε is −0.71 + 0.73i along b.", "The remaining notes are on the crystal's structure and ground state.", "Learned potentials relaxed some other structures of this formula and put them higher, and DFT didn't calculate them, so one may still be lower."]}, "run_times": {"this_property": ["r²SCAN+rVV10 single point with independent-particle optics (7 atoms, 384 k-points, 117 bands, k·p interpolation between the k-points): 34 s on 16 vCPUs (AMD EPYC)."]}}